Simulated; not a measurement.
{"formula": "Ti2VPdN", "space_group": "P4/mmm", "property": "optical response and colour of a metal", "method": {"name": "r²SCAN", "program": "dft", "known_error": "In our tests on 21 metals, its reflectance near 633 nm missed the measured one by 4 percentage points in the median, but by 19 to 28 in copper, TiN and AuAl₂, and in an earlier test by 38 in VN."}, "notes": ["The spectrum is that of independent particles, without local fields or spin–orbit coupling. The free electrons' damping isn't calculated, but taken as 0.1 eV. The transitions between bands are smeared by 0.1 eV, and their lifetimes, which would smooth peaks and dips, are left out.", "A reflectance is a flat surface's at normal incidence, and the colour is that of its mirror reflection in daylight. They and ε are means over polarisations. The film is free-standing and has that mean ε, and the sunlight is AM1.5G. The sphere is far smaller than the wavelength, and a value for a range is a mean over photon energy.", "These are the figures of the magnetic order that is given, and can change much with that order. The plasma energy and colour can be far off if the moments are false.", "The lowest plasmon is taken as the first energy at which ε₁ rises through zero with an ε₂ under 2, or under 5 if that zero is sharp. The strongest peak of energy loss can lie far higher. Over 8 eV ε₁ often grazes zero, so the plasmon can be many eV wide, and another zero could have counted. Its energy hasn't been tested against measurement.", "The remaining notes are on the crystal's structure and ground state.", "r²SCAN can give a metal moments that are too large, or that the real one lacks, and can choose the wrong order."], "values": {"unscreened_plasma_energy_of_free_electrons_eV": 2.75, "least_unscreened_plasma_energy_over_polarisations_eV": 1.62, "polarisation_of_plasmon_and_onset": "across c", "lowest_plasmon_eV": 13.24, "interband_onset_eV": null, "reflectance_percent": {"450 nm": 53, "550 nm": 56, "633 nm": 57, "650 nm": 57}, "permittivity_at_633_nm": {"ε1": 2.6, "ε2": 27}, "interband_ε2": {"0.5 eV": 34, "0.75 eV": 31, "1 eV": 28, "1.25 eV": 29, "1.5 eV": 28, "2 eV": 25, "3 eV": 14, "5 eV": 8.4}, "colour_CIELAB": {"L*": 80, "a*": -2, "b*": 2, "C*": 3}, "sunlight_absorbed_by_an_opaque_piece_percent": 44, "daylight_through_a_10_nm_film_percent": 18, "width_of_hyperbolic_range_eV": 0.0, "absorption_of_a_small_sphere_in_water_um2_per_um3": {"400 to 700 nm": 13, "700 to 1350 nm": 3.9}, "mean_interband_ε2_from_800_to_2500_nm": 30}, "structure": {"cell": {"a": 4.127, "c": 3.897}, "sites": [["Ti", "2e", 0, 0.5, 0.5], ["V", "1a", 0, 0, 0], ["Pd", "1c", 0.5, 0.5, 0], ["N", "1b", 0, 0, 0.5]], "relaxed_in": "r²SCAN", "starting_structure": "a calculated one from the Alexandria database"}, "ground_state": {"method": "r²SCAN", "program": "dft", "energy_above_hull_meV_per_atom": 17, "magnetic_order": "antiferromagnetic"}, "notes_on_the_results": {"notes": ["The free electrons' plasma energy is 2.75 eV (3.2 across c and 1.6 along c). The plasmon is given for light polarised across c, where the crystal conducts best. That polarisation's ε₁ first rises through zero at 0.68 eV, but with an ε₂ of 17 that is too damped to count as a plasmon. The lowest zero that is sharp, or has little loss, is the plasmon at 13.24 eV.", "Up to 8 eV, the mean ε₂ of the transitions between bands has a local peak of 11 at 5.6 eV. For light polarised across c, the ε₂ of the transitions between bands is already over 1 at 0.3 eV, the lowest energy that is looked at, so no onset is given. A clear window, in which it stays under 1 just above the plasmon, is looked for only where the plasmon lies under 5 eV.", "Between 0.5 and 5 eV, a small sphere of it in water absorbs with its most prominent peak at 4.20 eV, where its cross-section for each volume is 52 μm² per μm³ and ε is −0.89 + 7.3i for the polarisation that absorbs most. The sphere's plasmon needs ε₁ near −3.5 and a small ε₂.", "From 0.3 eV, the lowest energy that is looked at, to 0.67 eV, ε₁ is negative for one polarisation and positive for another, and that is the widest of several such stretches. But to count as hyperbolic it has to be larger in size than ε₂ in both, and no such range is 0.05 eV wide. Within that stretch it comes nearest at 0.30 eV, where ε is −90 + 101i across c and 63 + 69i along c."]}, "run_times": {"this_property": ["r²SCAN single point with independent-particle optics (10 atoms, 648 k-points, 324-point k-mesh for the optics, 143 bands, k·p interpolation between the k-points, spin-polarised): 2.4 min on 4 vCPUs (AMD EPYC)."]}}